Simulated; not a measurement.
{"formula": "Sr3GeN3", "space_group": "R-3", "property": "refractive index and optical absorption", "method": {"name": "r²SCAN by independent particles, moved to HSE06's gap, without excitons, local fields, phonons or spin–orbit coupling", "program": "dft", "known_error": "In our tests on 54 crystals with direct gaps over 1.2 eV, it missed the refractive index measured below the gap by 3% on average, while Abbe numbers were about a quarter too high, and absorption near the edge was often only half the measured."}, "notes": ["Coordinates of k are in the reciprocal axes of the conventional cell."], "caution": "Some of these results are doubtful; see the notes after them.", "structure": {"cell": {"a": 9.677, "c": 9.803}, "sites": [["Sr", "18f", 0.0504, 0.2801, 0.1723], ["Ge", "6c", 0, 0, 0.3698], ["N", "18f", 0.0408, 0.2051, 0.6927]], "relaxed_in": "r²SCAN", "starting_structure": "a calculated one from the Open Quantum Materials Database"}, "values": {"refractive_index_at_long_wavelengths": 2.55, "electronic_permittivity": 6.54, "refractive_index_at_589_nm": 2.36, "refractive_index_at_589_nm_by_polarisation": {"across c": 2.73, "along c": 1.63}, "birefringence_at_long_wavelengths": 0.472, "birefringence_at_589_nm": 1.098, "abbe_number": null, "onset_of_direct_absorption_at_1_per_μm_eV": 1.18, "onset_above_band_gap_eV": 0.38, "onset_of_direct_absorption_at_10_per_μm_eV": 1.5, "direct_absorption_at_589_nm_per_μm": 5.3, "efficiency_of_an_ideal_solar_cell_0.5_μm_thick_by_direct_absorption_percent": 18.8}, "ground_state": {"method": "r²SCAN", "program": "dft", "energy_above_hull_meV_per_atom": 0, "magnetic_order": "none"}, "notes_on_the_results": {"notes": ["Every transition is moved up by 0.41 eV, which makes the least direct gap 1.17 eV, as in HSE06. The band gap in HSE06 is 0.79 eV, and without phonons nothing is absorbed between the two.", "The transition across r²SCAN's least direct gap, at a point near k = (0, 0, 0.43), is weak: its Kane energy 2|p|²/m is 0.52 eV, as a mean over polarisations (0.00 across c and 1.6 along c). No transition at that point up to 3.0 eV higher has a mean Kane energy of 1 eV.", "Some polarisation reaches 1 per μm at 1.17 eV, and at 1.42 eV all of them do, a spread of 0.24 eV. By axis, it is first reached at 1.42 eV across c and 1.17 eV along c.", "Up to 8 eV, the mean ε₂, smoothed, has 6 peaks, of which the lowest in energy and the most prominent are 4.5 at 1.6 eV, 3.7 at 3.4 eV, 5.4 at 4.6 eV and 5.4 at 5.3 eV.", "Light of 589 nm lies above the direct gap, so the index there is the real part of a complex one, which we haven't tested and which can change fast with the wavelength. The mean index rises by 0.5158 from 656 to 486 nm, for an Abbe number of 2.6, which doesn't count, since the crystal absorbs at or near those wavelengths.", "The mean indices, the absorption, its onsets and the efficiency are from n and k averaged over the three principal polarisations, whose permittivities are the eigenvalues of the complex tensor. The electronic permittivity is the mean of those eigenvalues in the static limit, and so needn't be the mean index squared. At 589 nm the three polarisations have indices of 1.63, 2.73 and 2.73, and coefficients 4πk/λ of 10, 2.9 and 2.9 per μm. Where the polarisations differ much, a real film or powder can be far from their mean, depending on its grains' size and orientation.", "Sunlight (AM1.5G) offers 54.9 mA/cm² above the band gap of 0.79 eV, of which a film 500 nm thick on a mirror, with no reflection at its front, absorbs 40.7 by direct transitions. With only the radiative loss of a perfect absorber with that gap, a film's efficiency would be 18.8%. With so indirect a gap a real film also absorbs with a phonon's help, as silicon does, and could be far more efficient.", "The onsets share the error of HSE06's gap. In our tests on 27 semiconductors to which it gave under 1 eV, HSE06 missed the measured gap by 0.2 eV on average.", "The remaining notes are on the crystal's structure and ground state.", "In r²SCAN, a gap as narrow as this crystal's is often half the real one, or less."]}, "run_times": {"this_property": ["HSE06 single point with band energies (14 atoms, 81 k-points, bands at 5 k-points): 39 s on 16 vCPUs (AMD EPYC).", "r²SCAN single point with independent-particle optics, 2 runs (14 atoms, 128 k-points): 26 s (1 k-point for the optics, 50 empty bands) and 12 min (83 empty bands) on 4 vCPUs (AMD EPYC).", "Together these used 62 vCPU-minutes."]}}